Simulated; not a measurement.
{"formula": "C26H28CoF2N4O10", "space_group": "P-1", "property": "refractive index and optical absorption", "method": {"name": "r²SCAN+rVV10 by independent particles, moved to HSE06's gap, without excitons, local fields, phonons or spin–orbit coupling", "program": "dft", "known_error": "We have no test on magnets, and in our tests on 54 other crystals with direct gaps over 1.2 eV, it missed the refractive index measured below the gap by 3% on average."}, "notes": ["The onsets share the error of HSE06's gap. In our tests on 44 magnetic insulators of 3d metals, HSE06 missed the measured gap, mostly an edge of absorption, by 0.7 eV on average, and was usually too wide.", "Coordinates of k are in the reciprocal axes of the conventional cell.", "The remaining notes are on the crystal's structure and ground state.", "Without a U, the gap in r²SCAN+rVV10 of a compound with moments on an open d shell can be several times too narrow.", "r²SCAN+rVV10 can choose the wrong magnetic order, or give one to a crystal that really has none."], "caution": "Some of these results are doubtful; see the notes after them.", "values": {"refractive_index_at_long_wavelengths": 1.66, "electronic_permittivity": 2.76, "refractive_index_at_589_nm": 1.69, "refractive_index_at_589_nm_by_polarisation": {"at 15° from b": 1.48, "at 27° from a": 1.78, "at 37° from c": 1.78}, "birefringence_at_long_wavelengths": 0.284, "birefringence_at_589_nm": 0.305, "abbe_number": 41, "onset_of_direct_absorption_at_1_per_μm_eV": 4.82, "onset_above_band_gap_eV": 0.55, "onset_of_direct_absorption_at_10_per_μm_eV": 6.48, "direct_absorption_at_589_nm_per_μm": 0, "efficiency_of_an_ideal_solar_cell_0.5_μm_thick_by_direct_absorption_percent": 0.0}, "structure": {"cell": {"a": 7.164, "b": 7.157, "c": 14.401, "alpha": 81.41, "beta": 77.01, "gamma": 63.77}, "sites": [["N", "2i", 0.0585, 0.9406, 0.1411], ["N", "2i", 0.4489, 0.9439, 0.6278], ["H", "2i", 0.0324, 0.3395, 0.9369], ["H", "2i", 0.1366, 0.9198, 0.4003], ["H", "2i", 0.1371, 0.5846, 0.8614], ["H", "2i", 0.1495, 0.5085, 0.5241], ["H", "2i", 0.1876, 0.2624, 0.0071], ["H", "2i", 0.2445, 0.0235, 0.8029], ["H", "2i", 0.3013, 0.6174, 0.9982], ["H", "2i", 0.3688, 0.898, 0.0972], ["H", "2i", 0.4333, 0.8826, 0.2613], ["H", "2i", 0.4034, 0.7281, 0.9077], ["H", "2i", 0.4595, 0.5336, 0.7426], ["H", "2i", 0.4699, 0.4939, 0.5741], ["H", "2i", 0.4276, 0.0746, 0.428], ["H", "2i", 0.484, 0.8634, 0.6905], ["Co", "1a", 0, 0, 0], ["C", "2i", 0.0281, 0.4462, 0.3343], ["C", "2i", 0.0393, 0.425, 0.2383], ["C", "2i", 0.0765, 0.048, 0.6907], ["C", "2i", 0.1175, 0.9235, 0.3273], ["C", "2i", 0.0982, 0.0417, 0.7848], ["C", "2i", 0.1421, 0.5644, 0.7877], ["C", "2i", 0.1507, 0.5256, 0.5973], ["C", "2i", 0.233, 0.3863, 0.1638], ["C", "2i", 0.2452, 0.9131, 0.159], ["C", "2i", 0.253, 0.0278, 0.6086], ["C", "2i", 0.2804, 0.9039, 0.2506], ["C", "2i", 0.323, 0.5367, 0.7209], ["C", "2i", 0.3272, 0.5167, 0.6259], ["O", "2i", 0.1446, 0.2113, 0.96], ["O", "2i", 0.2036, 0.4447, 0.0781], ["O", "2i", 0.2121, 0.0911, 0.5274], ["O", "2i", 0.285, 0.7498, 0.9631], ["O", "2i", 0.4124, 0.2957, 0.1867], ["F", "2i", 0.1948, 0.4467, 0.3627]], "relaxed_in": "r²SCAN+rVV10", "starting_structure": "a measured one from the Crystallography Open Database"}, "ground_state": {"method": "r²SCAN+rVV10", "program": "dft", "energy_above_hull_meV_per_atom": 189, "magnetic_order": "ferromagnetic", "kind_of_order_is_decided_in_this_method": false}, "notes_on_the_results": {"notes": ["Every transition is moved up by 2.40 eV, which makes the least direct gap 4.30 eV, as in HSE06. The band gap in HSE06 is 4.28 eV, and without phonons nothing is absorbed between the two.", "The transition across r²SCAN+rVV10's least direct gap, at the zone-boundary point k = (0, 0.5, 0), is forbidden or nearly so: its Kane energy 2|p|²/m is under 0.01 eV. The first transition at that point whose mean Kane energy is 1 eV or more lies 2.22 eV higher.", "Direct absorption that is under 1 per μm, but can still matter in a thick piece, begins at the least direct gap of 4.30 eV.", "Some polarisation reaches 1 per μm at 4.81 eV, and each has done so by 5.67 eV. But they don't all reach it at once until 6.20 eV.", "Up to 11 eV, the mean ε₂, smoothed by 0.1 eV, has 6 peaks, of which the lowest in energy and the most prominent are 0.24 at 5.3 eV, 3.6 at 7.3 eV, 4.0 at 7.7 eV and 1.4 at 9.3 eV.", "The shift exceeds the gap that it corrects, so the strength of the absorption near the edge is uncertain. Where that absorption is strong, the index is uncertain too, even at long wavelengths. In a magnet one shift for all transitions is crude, and those within an ion's own shell, which colour many such crystals, are missing.", "The remaining notes are on the crystal's structure and ground state.", "Its volume ends 6% smaller than in the measured structure from which it began. The calculation leaves out thermal and zero-point expansion.", "The magnetic order is undecided, since the lowest states are too close to rank with confidence. The spins lie 7.2 Å or more apart and hardly couple, so they would be paramagnetic at all but the lowest temperatures."]}, "run_times": {"this_property": ["HSE06 single point with band energies (71 atoms, 12 k-points, bands at 6 k-points, spin-polarised): 84 s on 32 vCPUs (Intel Xeon).", "r²SCAN+rVV10 single point with independent-particle optics (71 atoms, 72 k-points, 290 bands, k·p interpolation between the k-points, spin-polarised): 3.0 min on 16 vCPUs (AMD EPYC).", "r²SCAN+rVV10 single point with independent-particle optics (71 atoms, 72 k-points, 1 k-point for the optics, 95 empty bands, spin-polarised): 2.9 min on 16 vCPUs (AMD EPYC).", "Together these used 2.3 vCPU-hours."]}}